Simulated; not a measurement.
{"series": "XPS lines: A vacancy of O, in a stack of amorphous HfO₂ and amorphous SiO₂ between TiN(001) electrodes with 1.7 more O per nm², by its depth", "what_changes": "its depth. The atom with the hole differs too, as each member says", "about": "These values are gathered from the members' own records, and the series may have further members that aren't given here. A pair of members is compared in the methods that have both. The methods disagree on it if two put it in opposite orders, each by more than any stated margin, and it's otherwise too close to tell if one is within that margin. Signs are counted likewise. A percentage is null where the mean size is within the margin. Agreement between methods doesn't show that they're right.", "quantities": [{"quantity": "the change that the defect makes in an atom's O 1s binding energy, in eV", "methods_and_checks": ["XPS binding energies by ΔSCF in VASP 6.6.1, with plane waves to 420 eV and PAW potentials, in the meta-GGA r²SCAN, the meta-GGA LAK and the GGA PBEsol, each self-consistent. A binding energy is the total energy with one core electron taken from one atom, less the ground state's, with the atoms held. The valence electrons relax about the hole. The hole is spherical and has no spin, and the other core electrons are frozen, so there are no multiplets, spin–orbit splittings, satellites or widths. The structures were relaxed beforehand in our DFT code's r²SCAN. The runs have the one k-point (¼, ¼, 0), 0.2 eV of Gaussian smearing and no spin. The electron goes to the Fermi level, so the cell stays neutral. The hole's periodic images are removed by this study's own model of a Gaussian charge between grounded plates, with the oxide's calculated optical permittivity. The metal's electrons screen the hole, partly on its own atom, whose gain is counted in the bands within about 1 eV of the Fermi level. Holes are made only in the metal and within about 5.5 Å of it, since in so small a cell a further one and its images can pull the oxide's conduction band down to the Fermi level. The defect has the lowest form that a search found near its site, from starts that were built by rule or proposed by learned potentials. It's named as it was built, and its bonds show what it became. Only a few of the added and near atoms have a hole. Most near ones were picked for a bond to an added atom or for the largest change of their potential in our DFT code, so they aren't typical. The Fermi level sets its charge. Its own images are removed by that model too, with the static permittivity and a charge that is fitted to the far atoms' levels. Each binding energy is calculated as a difference from the same line in a gas, and put on an absolute scale by the measured O 1s at 539.9 eV in H₂O (as given in Huang, J. Chem. Theory Comput., 20, 7990, 2024). A shift uses no measured value. Against measurements, this study's HSE06 values (r²SCAN's at metals) were off on average by 0.32 eV (28.4%) in 55 shifts of atoms at interfaces or defects (with the right sign in 50 of the 51 of 0.3 eV or more), 0.33 eV (12.1%) in 16 shifts between layers (with the right sign in 16 of the 16 of 0.3 eV or more) and 0.42 eV (42% of a typical shift of 1 eV) in 38 lines counted from another element's or from a metal's Fermi level. Our marks are 25% with nine right signs in ten for each of the first two groups, and 0.5 eV for the third. By those, the first misses. Without GeO₂'s values, whose miss led us to change Ge's PAW file, the first group was 0.29 eV (26.6%) off, and the first misses. 49 more measured values have no calculated one. A measured peak's assignment to a bonding is itself often inferred, and some were measured on another shell, as Ga's and Ge's 3d. Of the shifts in the first two groups, O's 12 were 0.50 eV (32.1%) off. As a test of the frozen core, HSE06's shifts between gas molecules were set against all-electron ΔSCF in PySCF: O 1s was, on average over 15 shifts, 0.02 eV (1%) off. Each value is one atom's, in one small model, and atoms of one bonding differ by a few tenths of an eV in a glass. The core is frozen but for the hole."], "members": [{"member": "a vacancy of O (built at O181), 2.1 Å into the amorphous HfO₂ from the electrode's outer plane at interface 1: O309, 2.8 Å from the defect's centre, with bonds to two Hf and one Ti", "note": "With the defect, N107 lies 2.8 Å from its own site in the clean stack; N107 has moved onto the site of O181; 4 bonds beyond the defect's own atoms have formed or broken, so the changes include a rearrangement of the stack.", "r²SCAN": -0.05, "LAK": -0.05, "PBEsol": -0.03}, {"member": "a vacancy of O (built at O186), 4.5 Å into the amorphous HfO₂ from the electrode's outer plane at interface 1: O155, 2.4 Å from the defect's centre, with bonds to four Hf", "r²SCAN": -0.07, "LAK": -0.08, "PBEsol": -0.05}, {"member": "a vacancy of O (built at O279), 2.0 Å into the amorphous SiO₂ from the electrode's outer plane at interface 2: O255, 2.2 Å from the defect's centre, with bonds to two Si", "r²SCAN": -0.92, "LAK": -0.92, "PBEsol": -0.88}], "agreement": {"margin": 0.1, "all methods": {"on_each_member's_sign": {"agree": 1, "disagree": 0, "too_close_to_tell": 2}, "on_each_pair's_order": {"agree": 2, "disagree": 0, "too_close_to_tell": 1}}, "LAK against r²SCAN": {"on_each_member's_sign": {"agree": 1, "disagree": 0, "too_close_to_tell": 2}, "on_each_pair's_order": {"agree": 2, "disagree": 0, "too_close_to_tell": 1}, "mean_difference": -0.00333, "mean_absolute_difference_as_percent_of_the_mean_size": 1.0, "mean_absolute_difference_in_changes_between_members_as_percent_of_their_mean_size": 1.1}, "PBEsol against r²SCAN": {"on_each_member's_sign": {"agree": 1, "disagree": 0, "too_close_to_tell": 2}, "on_each_pair's_order": {"agree": 2, "disagree": 0, "too_close_to_tell": 1}, "mean_difference": 0.0267, "mean_absolute_difference_as_percent_of_the_mean_size": 7.7, "mean_absolute_difference_in_changes_between_members_as_percent_of_their_mean_size": 2.3}}}, {"quantity": "the change that the defect makes in an atom's Ti 2p binding energy, in eV", "methods_and_checks": ["XPS binding energies by ΔSCF in VASP 6.6.1, with plane waves to 420 eV and PAW potentials, in the meta-GGA r²SCAN, the meta-GGA LAK and the GGA PBEsol, each self-consistent. A binding energy is the total energy with one core electron taken from one atom, less the ground state's, with the atoms held. The valence electrons relax about the hole. The hole is spherical and has no spin, and the other core electrons are frozen, so there are no multiplets, spin–orbit splittings, satellites or widths. The structures were relaxed beforehand in our DFT code's r²SCAN. The runs have the one k-point (¼, ¼, 0), 0.2 eV of Gaussian smearing and no spin. The electron goes to the Fermi level, so the cell stays neutral. The hole's periodic images are removed by this study's own model of a Gaussian charge between grounded plates, with the oxide's calculated optical permittivity. The metal's electrons screen the hole, partly on its own atom, whose gain is counted in the bands within about 1 eV of the Fermi level. Holes are made only in the metal and within about 5.5 Å of it, since in so small a cell a further one and its images can pull the oxide's conduction band down to the Fermi level. The defect has the lowest form that a search found near its site, from starts that were built by rule or proposed by learned potentials. It's named as it was built, and its bonds show what it became. Only a few of the added and near atoms have a hole. Most near ones were picked for a bond to an added atom or for the largest change of their potential in our DFT code, so they aren't typical. The Fermi level sets its charge. Its own images are removed by that model too, with the static permittivity and a charge that is fitted to the far atoms' levels. Each binding energy is calculated as a difference from the same line in a gas, and put on an absolute scale by the measured Ti 2p₃/₂ at 465.4 eV in TiCl₄ (as given in Kahk, Faraday Discuss., 236, 364, 2022). A shift uses no measured value. Against measurements, this study's HSE06 values (r²SCAN's at metals) were off on average by 0.32 eV (28.4%) in 55 shifts of atoms at interfaces or defects (with the right sign in 50 of the 51 of 0.3 eV or more), 0.33 eV (12.1%) in 16 shifts between layers (with the right sign in 16 of the 16 of 0.3 eV or more) and 0.42 eV (42% of a typical shift of 1 eV) in 38 lines counted from another element's or from a metal's Fermi level. Our marks are 25% with nine right signs in ten for each of the first two groups, and 0.5 eV for the third. By those, the first misses. Without GeO₂'s values, whose miss led us to change Ge's PAW file, the first group was 0.29 eV (26.6%) off, and the first misses. 49 more measured values have no calculated one. A measured peak's assignment to a bonding is itself often inferred, and some were measured on another shell, as Ga's and Ge's 3d. As a test of the frozen core, HSE06's shifts between gas molecules were set against all-electron ΔSCF in PySCF: Ti 2p was, in one shift, 0.29 eV (7%) too large. Each value is one atom's, in one small model, and atoms of one bonding differ by a few tenths of an eV in a glass. The core is frozen but for the hole."], "members": [{"member": "a vacancy of O (built at O181), 2.1 Å into the amorphous HfO₂ from the electrode's outer plane at interface 1: Ti110, 2.0 Å from the defect's centre, with bonds to five N", "note": "With the defect, N107 lies 2.8 Å from its own site in the clean stack; N107 has moved onto the site of O181; 4 bonds beyond the defect's own atoms have formed or broken, so the changes include a rearrangement of the stack.", "r²SCAN": -0.06, "LAK": -0.03, "PBEsol": -0.11}, {"member": "a vacancy of O (built at O279), 2.0 Å into the amorphous SiO₂ from the electrode's outer plane at interface 2: Ti20, 1.9 Å from the defect's centre, with bonds to five N and one Si", "r²SCAN": -0.57, "LAK": -0.54, "PBEsol": -0.57}], "agreement": {"margin": 0.1, "all methods": {"on_each_member's_sign": {"agree": 1, "disagree": 0, "too_close_to_tell": 1}, "on_each_pair's_order": {"agree": 1, "disagree": 0}}, "LAK against r²SCAN": {"on_each_member's_sign": {"agree": 1, "disagree": 0, "too_close_to_tell": 1}, "on_each_pair's_order": {"agree": 1, "disagree": 0}, "mean_difference": 0.03, "mean_absolute_difference_as_percent_of_the_mean_size": 9.5, "mean_absolute_difference_in_changes_between_members_as_percent_of_their_mean_size": 0.0}, "PBEsol against r²SCAN": {"on_each_member's_sign": {"agree": 1, "disagree": 0, "too_close_to_tell": 1}, "on_each_pair's_order": {"agree": 1, "disagree": 0}, "mean_difference": -0.025, "mean_absolute_difference_as_percent_of_the_mean_size": 7.9, "mean_absolute_difference_in_changes_between_members_as_percent_of_their_mean_size": 9.8}}}, {"quantity": "the change that the defect makes in an atom's Si 2p binding energy, in eV", "methods_and_checks": ["XPS binding energies by ΔSCF in VASP 6.6.1, with plane waves to 420 eV and PAW potentials, in the meta-GGA r²SCAN, the meta-GGA LAK and the GGA PBEsol, each self-consistent. A binding energy is the total energy with one core electron taken from one atom, less the ground state's, with the atoms held. The valence electrons relax about the hole. The hole is spherical and has no spin, and the other core electrons are frozen, so there are no multiplets, spin–orbit splittings, satellites or widths. The structures were relaxed beforehand in our DFT code's r²SCAN. The runs have the one k-point (¼, ¼, 0), 0.2 eV of Gaussian smearing and no spin. The electron goes to the Fermi level, so the cell stays neutral. The hole's periodic images are removed by this study's own model of a Gaussian charge between grounded plates, with the oxide's calculated optical permittivity. The metal's electrons screen the hole, partly on its own atom, whose gain is counted in the bands within about 1 eV of the Fermi level. Holes are made only in the metal and within about 5.5 Å of it, since in so small a cell a further one and its images can pull the oxide's conduction band down to the Fermi level. The defect has the lowest form that a search found near its site, from starts that were built by rule or proposed by learned potentials. It's named as it was built, and its bonds show what it became. Only a few of the added and near atoms have a hole. Most near ones were picked for a bond to an added atom or for the largest change of their potential in our DFT code, so they aren't typical. The Fermi level sets its charge. Its own images are removed by that model too, with the static permittivity and a charge that is fitted to the far atoms' levels. Each binding energy is calculated as a difference from the same line in a gas, and put on an absolute scale by the measured Si 2p at 107.3 eV in SiH₄ (as given in Ozaki, arXiv:1607.05544, 2016). A shift uses no measured value. Against measurements, this study's HSE06 values (r²SCAN's at metals) were off on average by 0.32 eV (28.4%) in 55 shifts of atoms at interfaces or defects (with the right sign in 50 of the 51 of 0.3 eV or more), 0.33 eV (12.1%) in 16 shifts between layers (with the right sign in 16 of the 16 of 0.3 eV or more) and 0.42 eV (42% of a typical shift of 1 eV) in 38 lines counted from another element's or from a metal's Fermi level. Our marks are 25% with nine right signs in ten for each of the first two groups, and 0.5 eV for the third. By those, the first misses. Without GeO₂'s values, whose miss led us to change Ge's PAW file, the first group was 0.29 eV (26.6%) off, and the first misses. 49 more measured values have no calculated one. A measured peak's assignment to a bonding is itself often inferred, and some were measured on another shell, as Ga's and Ge's 3d. Of the shifts in the first two groups, Si's 36 were 0.20 eV (10.8%) off. As a test of the frozen core, HSE06's shifts between gas molecules were set against all-electron ΔSCF in PySCF: Si 2p was, on average over 5 shifts, 0.26 eV (12%) too large. Each value is one atom's, in one small model, and atoms of one bonding differ by a few tenths of an eV in a glass. The core is frozen but for the hole."], "members": [{"member": "a vacancy of O (built at O276), 4.1 Å into the amorphous SiO₂ from the electrode's outer plane at interface 2: Si257, 1.4 Å from the defect's centre, with bonds to three O and one Si", "r²SCAN": -1.03, "LAK": -1.03}, {"member": "a vacancy of O (built at O276), 4.1 Å into the amorphous SiO₂ from the electrode's outer plane at interface 2: Si281, 1.5 Å from the defect's centre, with bonds to three O and one Si", "r²SCAN": -0.76, "LAK": -0.77, "PBEsol": -0.68}, {"member": "a vacancy of O (built at O279), 2.0 Å into the amorphous SiO₂ from the electrode's outer plane at interface 2: Si283, 1.1 Å from the defect's centre, with bonds to three O and one Ti", "r²SCAN": -1.73, "LAK": -1.77, "PBEsol": -1.54}], "agreement": {"margin": 0.1, "all methods": {"on_each_member's_sign": {"agree": 3, "disagree": 0}, "on_each_pair's_order": {"agree": 3, "disagree": 0}}, "LAK against r²SCAN": {"on_each_member's_sign": {"agree": 3, "disagree": 0}, "on_each_pair's_order": {"agree": 3, "disagree": 0}, "mean_difference": -0.0167, "mean_absolute_difference_as_percent_of_the_mean_size": 1.4, "mean_absolute_difference_in_changes_between_members_as_percent_of_their_mean_size": 4.1}, "PBEsol against r²SCAN": {"on_each_member's_sign": {"agree": 2, "disagree": 0}, "on_each_pair's_order": {"agree": 1, "disagree": 0}, "mean_difference": 0.135, "mean_absolute_difference_as_percent_of_the_mean_size": 10.8, "mean_absolute_difference_in_changes_between_members_as_percent_of_their_mean_size": 11.3}}}]}